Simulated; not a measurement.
{"series": "on α-cristobalite SiO₂(101) with 4.9 single silanols per nm²: first AlL₃ binds at O–H and loses L as HL; and in this step O₃ enters a C–H bond of the grafted group's L", "what_changes": "the ligand L", "about": "These values are gathered from the members' own records, and the series may have further members that aren't given here. A pair of members is compared in the methods that have both. The methods disagree on it if two put it in opposite orders, each by more than any stated margin, and it's otherwise too close to tell if one is within that margin. Signs are counted likewise. A percentage is null where the mean size is within the margin. Agreement between methods doesn't show that they're right.", "quantities": [{"quantity": "the barrier from the lowest earlier minimum on the surface to the saddle, in eV", "methods_and_checks": [{"for": ["Et"], "about": "Plane-wave PAW DFT on slabs in the DFT code, with no zero-point terms. A learned potential proposed the structures, r²SCAN+rVV10 converged them, and any other method is a single point on those. This sort of step hasn't been checked against measurements. Where 17 of our saddles' energies from the gas were set against experiments, mostly for small molecules on silicon and metals, r²SCAN+rVV10 was off by 0.38 eV on average (70% of their mean size), and too low in 16. On the same structures the error was 0.30 eV (55%) in rev-vdW-DF2, 0.28 eV (51%) in RPBE. RPBE has no dispersion term, so can put a state that dispersion binds, as it does a large adsorbed molecule, far too high. The methods' agreement is therefore also counted without it. A value “on a cluster” is a hybrid's on the slab, corrected to the named method on a cluster that is cut from it, and so isn't independent of that hybrid's."}, {"for": ["Me"], "about": "Plane-wave PAW DFT on slabs in the DFT code, with no zero-point terms. A learned potential proposed the structures, r²SCAN+rVV10 converged them, and any other method is a single point on those. This sort of step hasn't been checked against measurements. Where 17 of our saddles' energies from the gas were set against experiments, mostly for small molecules on silicon and metals, r²SCAN+rVV10 was off by 0.38 eV on average (70% of their mean size), and too low in 16. On the same structures the error was 0.30 eV (55%) in rev-vdW-DF2, 0.28 eV (51%) in RPBE. RPBE has no dispersion term, so can put a state that dispersion binds, as it does a large adsorbed molecule, far too high. The methods' agreement is therefore also counted without it."}], "members": [{"member": "Et", "note": "Its own record lists a doubt. The program warned of one of its states in rev-vdW-DF2 and RPBE.", "r²SCAN+rVV10": 0.99, "HSE06-D3(BJ)": 0.94, "rev-vdW-DF2": 0.68, "RPBE": 0.64, "ωB97M-V": 1.11}, {"member": "Me", "note": "Its own record lists a doubt.", "r²SCAN+rVV10": 0.5, "HSE06-D3(BJ)": 0.54, "rev-vdW-DF2": 0.78, "RPBE": 0.91}], "agreement": {"margin": 0.03, "all methods but RPBE": {"on_each_member's_sign": {"agree": 2, "disagree": 0}, "on_each_pair's_order": {"agree": 0, "disagree": 1}}, "all methods": {"on_each_member's_sign": {"agree": 2, "disagree": 0}, "on_each_pair's_order": {"agree": 0, "disagree": 1}}, "HSE06-D3(BJ) against r²SCAN+rVV10": {"on_each_member's_sign": {"agree": 2, "disagree": 0}, "on_each_pair's_order": {"agree": 1, "disagree": 0}, "mean_difference": -0.005, "mean_absolute_difference_as_percent_of_the_mean_size": 6.0, "mean_absolute_difference_in_changes_between_members_as_percent_of_their_mean_size": 18.4}, "rev-vdW-DF2 against r²SCAN+rVV10": {"on_each_member's_sign": {"agree": 2, "disagree": 0}, "on_each_pair's_order": {"agree": 0, "disagree": 1}, "mean_difference": -0.015, "mean_absolute_difference_as_percent_of_the_mean_size": 39.6, "mean_absolute_difference_in_changes_between_members_as_percent_of_their_mean_size": 120.4}, "RPBE against r²SCAN+rVV10": {"on_each_member's_sign": {"agree": 2, "disagree": 0}, "on_each_pair's_order": {"agree": 0, "disagree": 1}, "mean_difference": 0.03, "mean_absolute_difference_as_percent_of_the_mean_size": 51.0, "mean_absolute_difference_in_changes_between_members_as_percent_of_their_mean_size": 155.1}}}, {"quantity": "the largest rise on the whole way from the reactants to the products, any desorption included, in eV", "methods_and_checks": [{"for": ["Et"], "about": "Plane-wave PAW DFT on slabs in the DFT code, with no zero-point terms. A learned potential proposed the structures, r²SCAN+rVV10 converged them, and any other method is a single point on those. This sort of step hasn't been checked against measurements. Where 17 of our saddles' energies from the gas were set against experiments, mostly for small molecules on silicon and metals, r²SCAN+rVV10 was off by 0.38 eV on average (70% of their mean size), and too low in 16. On the same structures the error was 0.30 eV (55%) in rev-vdW-DF2, 0.28 eV (51%) in RPBE. RPBE has no dispersion term, so can put a state that dispersion binds, as it does a large adsorbed molecule, far too high. The methods' agreement is therefore also counted without it. A value “on a cluster” is a hybrid's on the slab, corrected to the named method on a cluster that is cut from it, and so isn't independent of that hybrid's."}, {"for": ["Me"], "about": "Plane-wave PAW DFT on slabs in the DFT code, with no zero-point terms. A learned potential proposed the structures, r²SCAN+rVV10 converged them, and any other method is a single point on those. This sort of step hasn't been checked against measurements. Where 17 of our saddles' energies from the gas were set against experiments, mostly for small molecules on silicon and metals, r²SCAN+rVV10 was off by 0.38 eV on average (70% of their mean size), and too low in 16. On the same structures the error was 0.30 eV (55%) in rev-vdW-DF2, 0.28 eV (51%) in RPBE. RPBE has no dispersion term, so can put a state that dispersion binds, as it does a large adsorbed molecule, far too high. The methods' agreement is therefore also counted without it."}], "members": [{"member": "Et", "note": "Its own record lists a doubt. The program warned of one of its states in rev-vdW-DF2 and RPBE.", "r²SCAN+rVV10": 0.99, "HSE06-D3(BJ)": 0.94, "rev-vdW-DF2": 0.68, "RPBE": 0.64, "ωB97M-V": 1.11}, {"member": "Me", "note": "Its own record lists a doubt.", "r²SCAN+rVV10": 0.5, "HSE06-D3(BJ)": 0.54, "rev-vdW-DF2": 0.78, "RPBE": 0.91}], "agreement": {"margin": 0.03, "all methods but RPBE": {"on_each_member's_sign": {"agree": 2, "disagree": 0}, "on_each_pair's_order": {"agree": 0, "disagree": 1}}, "all methods": {"on_each_member's_sign": {"agree": 2, "disagree": 0}, "on_each_pair's_order": {"agree": 0, "disagree": 1}}, "HSE06-D3(BJ) against r²SCAN+rVV10": {"on_each_member's_sign": {"agree": 2, "disagree": 0}, "on_each_pair's_order": {"agree": 1, "disagree": 0}, "mean_difference": -0.005, "mean_absolute_difference_as_percent_of_the_mean_size": 6.0, "mean_absolute_difference_in_changes_between_members_as_percent_of_their_mean_size": 18.4}, "rev-vdW-DF2 against r²SCAN+rVV10": {"on_each_member's_sign": {"agree": 2, "disagree": 0}, "on_each_pair's_order": {"agree": 0, "disagree": 1}, "mean_difference": -0.015, "mean_absolute_difference_as_percent_of_the_mean_size": 39.6, "mean_absolute_difference_in_changes_between_members_as_percent_of_their_mean_size": 120.4}, "RPBE against r²SCAN+rVV10": {"on_each_member's_sign": {"agree": 2, "disagree": 0}, "on_each_pair's_order": {"agree": 0, "disagree": 1}, "mean_difference": 0.03, "mean_absolute_difference_as_percent_of_the_mean_size": 51.0, "mean_absolute_difference_in_changes_between_members_as_percent_of_their_mean_size": 155.1}}}, {"quantity": "the saddle's energy from the gas, in eV", "methods_and_checks": [{"for": ["Et"], "about": "Plane-wave PAW DFT on slabs in the DFT code, with no zero-point terms. A learned potential proposed the structures, r²SCAN+rVV10 converged them, and any other method is a single point on those. This sort of step hasn't been checked against measurements. Where 17 of our saddles' energies from the gas were set against experiments, mostly for small molecules on silicon and metals, r²SCAN+rVV10 was off by 0.38 eV on average (70% of their mean size), and too low in 16. On the same structures the error was 0.30 eV (55%) in rev-vdW-DF2, 0.28 eV (51%) in RPBE. RPBE has no dispersion term, so can put a state that dispersion binds, as it does a large adsorbed molecule, far too high. The methods' agreement is therefore also counted without it. A value “on a cluster” is a hybrid's on the slab, corrected to the named method on a cluster that is cut from it, and so isn't independent of that hybrid's."}, {"for": ["Me"], "about": "Plane-wave PAW DFT on slabs in the DFT code, with no zero-point terms. A learned potential proposed the structures, r²SCAN+rVV10 converged them, and any other method is a single point on those. This sort of step hasn't been checked against measurements. Where 17 of our saddles' energies from the gas were set against experiments, mostly for small molecules on silicon and metals, r²SCAN+rVV10 was off by 0.38 eV on average (70% of their mean size), and too low in 16. On the same structures the error was 0.30 eV (55%) in rev-vdW-DF2, 0.28 eV (51%) in RPBE. RPBE has no dispersion term, so can put a state that dispersion binds, as it does a large adsorbed molecule, far too high. The methods' agreement is therefore also counted without it."}], "members": [{"member": "Et", "note": "Its own record lists a doubt.", "r²SCAN+rVV10": -0.72, "HSE06-D3(BJ)": -0.36, "rev-vdW-DF2": -0.58, "RPBE": -0.19, "ωB97M-V": -0.17}, {"member": "Me", "note": "Its own record lists a doubt.", "r²SCAN+rVV10": 0.04, "HSE06-D3(BJ)": 0.29, "rev-vdW-DF2": 0.35, "RPBE": 0.87}], "agreement": {"margin": 0.03, "all methods but RPBE": {"on_each_member's_sign": {"agree": 2, "disagree": 0}, "on_each_pair's_order": {"agree": 1, "disagree": 0}}, "all methods": {"on_each_member's_sign": {"agree": 2, "disagree": 0}, "on_each_pair's_order": {"agree": 1, "disagree": 0}}, "HSE06-D3(BJ) against r²SCAN+rVV10": {"on_each_member's_sign": {"agree": 2, "disagree": 0}, "on_each_pair's_order": {"agree": 1, "disagree": 0}, "mean_difference": 0.305, "mean_absolute_difference_as_percent_of_the_mean_size": 80.3, "mean_absolute_difference_in_changes_between_members_as_percent_of_their_mean_size": 14.5}, "rev-vdW-DF2 against r²SCAN+rVV10": {"on_each_member's_sign": {"agree": 2, "disagree": 0}, "on_each_pair's_order": {"agree": 1, "disagree": 0}, "mean_difference": 0.225, "mean_absolute_difference_as_percent_of_the_mean_size": 59.2, "mean_absolute_difference_in_changes_between_members_as_percent_of_their_mean_size": 22.4}, "RPBE against r²SCAN+rVV10": {"on_each_member's_sign": {"agree": 2, "disagree": 0}, "on_each_pair's_order": {"agree": 1, "disagree": 0}, "mean_difference": 0.68, "mean_absolute_difference_as_percent_of_the_mean_size": 178.9, "mean_absolute_difference_in_changes_between_members_as_percent_of_their_mean_size": 39.5}}}, {"quantity": "the adsorption energy, in eV", "methods_and_checks": [{"for": ["Et"], "about": "Plane-wave PAW DFT on slabs in the DFT code, with no zero-point terms. A learned potential proposed the structures, r²SCAN+rVV10 converged them, and any other method is a single point on those. This sort of step hasn't been checked against measurements. Where 17 of our saddles' energies from the gas were set against experiments, mostly for small molecules on silicon and metals, r²SCAN+rVV10 was off by 0.38 eV on average (70% of their mean size), and too low in 16. On the same structures the error was 0.30 eV (55%) in rev-vdW-DF2, 0.28 eV (51%) in RPBE. RPBE has no dispersion term, so can put a state that dispersion binds, as it does a large adsorbed molecule, far too high. The methods' agreement is therefore also counted without it. A value “on a cluster” is a hybrid's on the slab, corrected to the named method on a cluster that is cut from it, and so isn't independent of that hybrid's."}, {"for": ["Me"], "about": "Plane-wave PAW DFT on slabs in the DFT code, with no zero-point terms. A learned potential proposed the structures, r²SCAN+rVV10 converged them, and any other method is a single point on those. This sort of step hasn't been checked against measurements. Where 17 of our saddles' energies from the gas were set against experiments, mostly for small molecules on silicon and metals, r²SCAN+rVV10 was off by 0.38 eV on average (70% of their mean size), and too low in 16. On the same structures the error was 0.30 eV (55%) in rev-vdW-DF2, 0.28 eV (51%) in RPBE. RPBE has no dispersion term, so can put a state that dispersion binds, as it does a large adsorbed molecule, far too high. The methods' agreement is therefore also counted without it."}], "members": [{"member": "Et", "note": "Its own record lists a doubt. In its adsorbed state the surface is already a radical, so the gas has begun to react. The program warned of one of its states in rev-vdW-DF2 and RPBE.", "r²SCAN+rVV10": -1.71, "HSE06-D3(BJ)": -1.3, "rev-vdW-DF2": -1.26, "RPBE": -0.83, "ωB97M-V": -1.28}, {"member": "Me", "note": "Its own record lists a doubt.", "r²SCAN+rVV10": -0.46, "HSE06-D3(BJ)": -0.24, "rev-vdW-DF2": -0.43, "RPBE": -0.03}], "agreement": {"margin": 0.03, "all methods but RPBE": {"on_each_member's_sign": {"agree": 2, "disagree": 0}, "on_each_pair's_order": {"agree": 1, "disagree": 0}}, "all methods": {"on_each_member's_sign": {"agree": 1, "disagree": 0, "too_close_to_tell": 1}, "on_each_pair's_order": {"agree": 1, "disagree": 0}}, "HSE06-D3(BJ) against r²SCAN+rVV10": {"on_each_member's_sign": {"agree": 2, "disagree": 0}, "on_each_pair's_order": {"agree": 1, "disagree": 0}, "mean_difference": 0.315, "mean_absolute_difference_as_percent_of_the_mean_size": 29.0, "mean_absolute_difference_in_changes_between_members_as_percent_of_their_mean_size": 15.2}, "rev-vdW-DF2 against r²SCAN+rVV10": {"on_each_member's_sign": {"agree": 2, "disagree": 0}, "on_each_pair's_order": {"agree": 1, "disagree": 0}, "mean_difference": 0.24, "mean_absolute_difference_as_percent_of_the_mean_size": 22.1, "mean_absolute_difference_in_changes_between_members_as_percent_of_their_mean_size": 33.6}, "RPBE against r²SCAN+rVV10": {"on_each_member's_sign": {"agree": 1, "disagree": 0, "too_close_to_tell": 1}, "on_each_pair's_order": {"agree": 1, "disagree": 0}, "mean_difference": 0.655, "mean_absolute_difference_as_percent_of_the_mean_size": 60.4, "mean_absolute_difference_in_changes_between_members_as_percent_of_their_mean_size": 36.0}}}, {"quantity": "the reaction energy, in eV", "methods_and_checks": [{"for": ["Et"], "about": "Plane-wave PAW DFT on slabs in the DFT code, with no zero-point terms. A learned potential proposed the structures, r²SCAN+rVV10 converged them, and any other method is a single point on those. This sort of step hasn't been checked against measurements. Where 17 of our saddles' energies from the gas were set against experiments, mostly for small molecules on silicon and metals, r²SCAN+rVV10 was off by 0.38 eV on average (70% of their mean size), and too low in 16. On the same structures the error was 0.30 eV (55%) in rev-vdW-DF2, 0.28 eV (51%) in RPBE. RPBE has no dispersion term, so can put a state that dispersion binds, as it does a large adsorbed molecule, far too high. The methods' agreement is therefore also counted without it. A value “on a cluster” is a hybrid's on the slab, corrected to the named method on a cluster that is cut from it, and so isn't independent of that hybrid's."}, {"for": ["Me"], "about": "Plane-wave PAW DFT on slabs in the DFT code, with no zero-point terms. A learned potential proposed the structures, r²SCAN+rVV10 converged them, and any other method is a single point on those. This sort of step hasn't been checked against measurements. Where 17 of our saddles' energies from the gas were set against experiments, mostly for small molecules on silicon and metals, r²SCAN+rVV10 was off by 0.38 eV on average (70% of their mean size), and too low in 16. On the same structures the error was 0.30 eV (55%) in rev-vdW-DF2, 0.28 eV (51%) in RPBE. RPBE has no dispersion term, so can put a state that dispersion binds, as it does a large adsorbed molecule, far too high. The methods' agreement is therefore also counted without it."}], "members": [{"member": "Et", "note": "Its own record lists a doubt.", "r²SCAN+rVV10": -2.63, "HSE06-D3(BJ)": -2.57, "rev-vdW-DF2": -2.3, "RPBE": -1.57, "ωB97M-V": -2.81}, {"member": "Me", "note": "Its own record lists a doubt.", "r²SCAN+rVV10": -2.38, "HSE06-D3(BJ)": -2.34, "rev-vdW-DF2": -2.19, "RPBE": -1.56}], "agreement": {"margin": 0.03, "all methods but RPBE": {"on_each_member's_sign": {"agree": 2, "disagree": 0}, "on_each_pair's_order": {"agree": 1, "disagree": 0}}, "all methods": {"on_each_member's_sign": {"agree": 2, "disagree": 0}, "on_each_pair's_order": {"agree": 0, "disagree": 0, "too_close_to_tell": 1}}, "HSE06-D3(BJ) against r²SCAN+rVV10": {"on_each_member's_sign": {"agree": 2, "disagree": 0}, "on_each_pair's_order": {"agree": 1, "disagree": 0}, "mean_difference": 0.05, "mean_absolute_difference_as_percent_of_the_mean_size": 2.0, "mean_absolute_difference_in_changes_between_members_as_percent_of_their_mean_size": 8.0}, "rev-vdW-DF2 against r²SCAN+rVV10": {"on_each_member's_sign": {"agree": 2, "disagree": 0}, "on_each_pair's_order": {"agree": 1, "disagree": 0}, "mean_difference": 0.26, "mean_absolute_difference_as_percent_of_the_mean_size": 10.4, "mean_absolute_difference_in_changes_between_members_as_percent_of_their_mean_size": 56.0}, "RPBE against r²SCAN+rVV10": {"on_each_member's_sign": {"agree": 2, "disagree": 0}, "on_each_pair's_order": {"agree": 0, "disagree": 0, "too_close_to_tell": 1}, "mean_difference": 0.94, "mean_absolute_difference_as_percent_of_the_mean_size": 37.5, "mean_absolute_difference_in_changes_between_members_as_percent_of_their_mean_size": 96.0}}}]}